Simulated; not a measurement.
{"formula": "Ca", "space_group": "Fm-3m", "property": "magnetic order and moments", "units": {"net spin moment": "μB per formula unit"}, "notes": ["The measured volume is a single paper's, mostly at room temperature, and other papers' can differ from it by 1 or 2%.", "A ground state's magnetic order is among collinear orders.", "A ground state's net spin moment is of the spins alone.", "A hybrid's magnetic order is among a few collinear orders from r²SCAN's search.", "The starting structure is a measured one from the Crystallography Open Database, with 1 atom in the primitive cell.", "Each ground state has the lowest of a few collinear magnetic orders, which needn't be the real crystal's.", "A method without structure_from relaxed the crystal itself. Its time sums all of its runs on this crystal, with any search of magnetic orders. A method with structure_from starts from that ground state, whose runs its time leaves out, and so does one with relaxed_again_from, which then relaxes the crystal by its own method. Runs on elements and free atoms, which many crystals share, are mostly left out too. Machines differ, so like runs' times can differ severalfold. K-points are counted before symmetry."], "calculated": {"the local density approximation": [{"method": "LDA", "program": "our DFT code", "values": {"magnetic order": "none", "net spin moment": 0.0}, "volume_above_measured_percent": -12.9, "vCPU_hours": 0.016, "longest_run": "Our DFT code, LDA relaxation (1 atom, 13×13×13 k-mesh, spin-polarised, 5 steps): 5 s on 4 vCPUs (AMD EPYC)"}], "GGAs": [{"method": "AM05", "program": "VASP 6.6.1", "values": {"magnetic order": "none", "net spin moment": 0.0}, "volume_above_measured_percent": -5.4}, {"method": "BLYP", "program": "our DFT code", "values": {"magnetic order": "none", "net spin moment": 0.0}, "volume_above_measured_percent": -2.6, "vCPU_hours": 0.0067, "longest_run": "Our DFT code, BLYP relaxation (1 atom, 13×13×13 k-mesh, 4 steps): 2 s on 4 vCPUs (AMD EPYC)"}, {"method": "PBE", "program": "our DFT code", "values": {"magnetic order": "none", "net spin moment": 0.0}, "volume_above_measured_percent": -3.3, "vCPU_hours": 0.027, "longest_run": "Our DFT code, PBE relaxation (1 atom, 13×13×13 k-mesh, spin-polarised, 5 steps): 10 s on 4 vCPUs (Intel Xeon)"}, {"method": "PBEsol", "program": "our DFT code", "values": {"magnetic order": "none", "net spin moment": 0.0}, "volume_above_measured_percent": -7.0, "vCPU_hours": 0.018, "longest_run": "Our DFT code, PBEsol relaxation (1 atom, 13×13×13 k-mesh, spin-polarised, 5 steps): 6 s on 4 vCPUs (AMD EPYC)"}, {"method": "revPBE", "program": "our DFT code", "values": {"magnetic order": "none", "net spin moment": 0.0}, "volume_above_measured_percent": 0.7, "vCPU_hours": 0.017, "longest_run": "Our DFT code, revPBE relaxation (1 atom, 13×13×13 k-mesh, spin-polarised, 4 steps): 5 s on 4 vCPUs (AMD EPYC)"}, {"method": "RPBE", "program": "our DFT code", "values": {"magnetic order": "none", "net spin moment": 0.0}, "volume_above_measured_percent": 1.8, "vCPU_hours": 0.019, "longest_run": "Our DFT code, RPBE relaxation (1 atom, 13×13×13 k-mesh, spin-polarised, 5 steps): 6 s on 4 vCPUs (AMD EPYC)"}], "GGAs with dispersion forces": [{"method": "BEEF-vdW", "program": "VASP 6.6.1", "values": {"magnetic order": "none", "net spin moment": 0.0}, "volume_above_measured_percent": -1.3}, {"method": "optB86b-vdW", "program": "VASP 6.6.1", "values": {"magnetic order": "none", "net spin moment": 0.0}, "volume_above_measured_percent": -7.0}, {"method": "optB88-vdW", "program": "VASP 6.6.1", "values": {"magnetic order": "none", "net spin moment": 0.0}, "volume_above_measured_percent": -7.7}, {"method": "PBE+D3", "program": "our DFT code", "values": {"magnetic order": "none", "net spin moment": 0.0}, "volume_above_measured_percent": -8.0, "vCPU_hours": 0.03, "longest_run": "Our DFT code, PBE+D3 relaxation (1 atom, 13×13×13 k-mesh, spin-polarised, 5 steps): 11 s on 4 vCPUs (Intel Xeon)"}, {"method": "rev-vdW-DF2", "program": "VASP 6.6.1", "values": {"magnetic order": "none", "net spin moment": 0.0}, "volume_above_measured_percent": -6.9}, {"method": "revPBE+D3", "program": "our DFT code", "values": {"magnetic order": "none", "net spin moment": 0.0}, "volume_above_measured_percent": -7.8, "vCPU_hours": 0.019, "longest_run": "Our DFT code, revPBE+D3 relaxation (1 atom, 13×13×13 k-mesh, spin-polarised, 5 steps): 6 s on 4 vCPUs (AMD EPYC)"}, {"method": "rVV10", "program": "VASP 6.6.1", "values": {"magnetic order": "none", "net spin moment": 0.0}, "volume_above_measured_percent": -7.1}, {"method": "vdW-DF-cx", "program": "VASP 6.6.1", "values": {"magnetic order": "none", "net spin moment": 0.0}, "volume_above_measured_percent": -6.4}, {"method": "vdW-DF2", "program": "VASP 6.6.1", "values": {"magnetic order": "none", "net spin moment": 0.0}, "volume_above_measured_percent": -5.5}, {"method": "vdW-DF3-opt2", "program": "VASP 6.6.1", "values": {"magnetic order": "none", "net spin moment": 0.0}, "volume_above_measured_percent": -7.7}], "meta-GGAs": [{"method": "LAK", "program": "VASP 6.6.1", "values": {"magnetic order": "none", "net spin moment": 0.0}, "volume_above_measured_percent": -1.3}, {"method": "MS2", "program": "VASP 6.6.1", "qualified_as": {"magnetic order": "undecided"}, "notes": ["In our tests on magnetic metals, MS2's runs in VASP on one structure settled in states up to 0.17 eV per atom apart."], "values": {"magnetic order": "ferromagnetic", "net spin moment": 0.13}, "volume_above_measured_percent": -3.1}, {"method": "OFR2", "program": "VASP 6.6.1", "values": {"magnetic order": "none", "net spin moment": 0.0}, "volume_above_measured_percent": -4.6}, {"method": "revTPSS", "program": "VASP 6.6.1", "values": {"magnetic order": "none", "net spin moment": 0.0}, "volume_above_measured_percent": -3.8}, {"method": "r²SCAN", "program": "our DFT code", "values": {"magnetic order": "none", "net spin moment": 0.0}, "volume_above_measured_percent": -1.1, "vCPU_hours": 0.018, "longest_run": "Our DFT code, r²SCAN relaxation (1 atom, 13×13×13 k-mesh, spin-polarised, 2 steps): 5 s on 4 vCPUs (AMD EPYC)"}, {"method": "r²SCAN", "program": "VASP 6.6.1", "values": {"magnetic order": "none", "net spin moment": 0.0}, "volume_above_measured_percent": -1.3}, {"method": "r²SCAN+D3", "program": "our DFT code", "values": {"magnetic order": "none", "net spin moment": 0.0}, "volume_above_measured_percent": -3.3, "vCPU_hours": 0.03, "longest_run": "Our DFT code, r²SCAN+D3 relaxation (1 atom, 13×13×13 k-mesh, spin-polarised, 5 steps): 10 s on 4 vCPUs (AMD EPYC)"}, {"method": "r²SCAN+D4", "program": "our DFT code", "values": {"magnetic order": "none", "net spin moment": 0.0}, "volume_above_measured_percent": -2.2, "vCPU_hours": 0.028, "longest_run": "Our DFT code, r²SCAN+D4 relaxation (1 atom, 13×13×13 k-mesh, spin-polarised, 4 steps): 10 s on 4 vCPUs (AMD EPYC)"}, {"method": "r²SCAN+rVV10", "program": "our DFT code", "values": {"magnetic order": "none", "net spin moment": 0.0}, "volume_above_measured_percent": -2.2, "vCPU_hours": 0.04, "longest_run": "Our DFT code, r²SCAN+rVV10 relaxation (1 atom, 13×13×13 k-mesh, spin-polarised, 4 steps): 13 s on 4 vCPUs (AMD EPYC)"}], "hybrid functionals": [{"method": "B3LYP", "program": "our DFT code", "values": {"magnetic order": "none", "net spin moment": 0.0}, "volume_above_measured_percent": -0.5, "vCPU_hours": 0.47, "longest_run": "Our DFT code, B3LYP relaxation (1 atom, 1,024 k-points, 4 steps): 1.7 min on 16 vCPUs (Intel Xeon)"}, {"method": "HSE06", "program": "our DFT code", "values": {"magnetic order": "none", "net spin moment": 0.0}, "volume_above_measured_percent": 0.4, "vCPU_hours": 0.17, "longest_run": "Our DFT code, HSE06 relaxation (1 atom, 1,024 k-points, 4 steps): 34 s on 16 vCPUs (AMD EPYC)"}, {"method": "HSE06+D3", "program": "our DFT code", "values": {"magnetic order": "none", "net spin moment": 0.0}, "volume_above_measured_percent": -6.2, "vCPU_hours": 0.24, "longest_run": "Our DFT code, HSE06+D3 relaxation (1 atom, 1,024 k-points, 4 steps): 45 s on 16 vCPUs (Intel Xeon)"}, {"method": "HSEsol", "program": "our DFT code", "values": {"magnetic order": "none", "net spin moment": 0.0}, "volume_above_measured_percent": -2.5, "vCPU_hours": 0.32, "longest_run": "Our DFT code, HSEsol relaxation (1 atom, 1,024 k-points, 4 steps): 67 s on 16 vCPUs (AMD EPYC)"}, {"method": "PBE0", "program": "our DFT code", "values": {"magnetic order": "none", "net spin moment": 0.0}, "volume_above_measured_percent": 0.2, "vCPU_hours": 0.15, "longest_run": "Our DFT code, PBE0 relaxation (1 atom, 1,024 k-points, 4 steps): 30 s on 16 vCPUs (AMD EPYC)"}, {"method": "r²SCAN0", "program": "our DFT code", "values": {"magnetic order": "none", "net spin moment": 0.0}, "volume_above_measured_percent": 1.7, "vCPU_hours": 0.21, "longest_run": "Our DFT code, r²SCAN0 relaxation (1 atom, 1,024 k-points, 4 steps): 42 s on 16 vCPUs (AMD EPYC)"}, {"method": "r²SCANh", "program": "our DFT code", "values": {"magnetic order": "none", "net spin moment": 0.0}, "volume_above_measured_percent": 0.0, "vCPU_hours": 0.29, "longest_run": "Our DFT code, r²SCANh relaxation (1 atom, 1,024 k-points, 4 steps): 62 s on 16 vCPUs (AMD EPYC)"}]}, "without_a_value": [{"methods": ["SCAN in VASP"], "why": "It gave no result. The electrons did not reach self-consistency."}]}